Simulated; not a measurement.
{"formula": "YAgGa3", "space_group": "I4mm", "property": "electric field gradients and quadrupole couplings", "method": {"name": "r²SCAN", "program": "dft", "known_error": "In our tests on 74 crystals, 83 quadrupole couplings of various elements lay typically 10% from the measured ones, and within 25% four times in five, though small ones can be far off."}, "notes": ["The gradients are for atoms at rest. Vzz is the tensor's principal value of largest size. A coupling is the size of eQVzz/h, for the isotope's tabulated quadrupole moment Q (Stone, IAEA, INDC(NDS)-0833, 2021). A site's number counts its element's sites in the structure's order."], "caution": "Some of these results are doubtful; see the notes after them.", "structure": {"cell": {"a": 4.124, "c": 11.28}, "sites": [["Y", "2a", 0, 0, 0], ["Ag", "2a", 0, 0, 0.3694], ["Ga", "2a", 0, 0, 0.5891], ["Ga", "4b", 0, 0.5, 0.2308]], "relaxed_in": "r²SCAN", "starting_structure": "a guess, made by putting other elements into a structure that a learned potential had relaxed, and scaling its cell"}, "values": {"sites": {"Y": {"Vzz_1e21_V_per_m2": 4.84, "asymmetry": 0.0}, "Ag": {"Vzz_1e21_V_per_m2": -4.58, "asymmetry": 0.0}, "Ga1": {"Vzz_1e21_V_per_m2": -2.69, "asymmetry": 0.0, "Vzz_axis": "along c (towards a neighbouring Ag)", "isotope": "69Ga", "quadrupole_coupling_size_MHz": 11.1, "highest_NQR_line_MHz": 5.56}, "Ga2": {"Vzz_1e21_V_per_m2": -5.28, "asymmetry": 0.58, "Vzz_axis": "along c", "isotope": "69Ga", "quadrupole_coupling_size_MHz": 21.8, "highest_NQR_line_MHz": 11.5}}}, "ground_state": {"method": "r²SCAN", "program": "dft", "energy_above_hull_meV_per_atom": 42, "magnetic_order": "none"}, "notes_on_the_results": {"notes": ["By Löwdin's projections, Ga1's p orbital along the axis of Vzz holds 0.89 electrons, and the two across it 0.79 each on average; Ga2's p orbital along the axis of Vzz holds 0.90 electrons, and the two across it 0.70 each on average. These counts move charge from anions to cations, so they compare only between sites with like neighbours, and to about 0.03 electron. In our tests such counts followed large changes of a gradient, but not always those of about 10%.", "At Y and Ag, a coarser mesh of k-points may change the gradient by up to a quarter, or by 0.04 × 10²¹ V/m² where it is small.", "The remaining notes are on the crystal's structure and ground state.", "The crystal lies 42 meV per atom above another structure of this formula, one built by analogy with a form of SmAgGa₃, in space group I-4m2."]}, "run_times": {"this_property": ["r²SCAN single point with electric field gradients, 2 runs (5 atoms): 19 s (1,944 k-points) and 46 s (4,000 k-points) on 4 vCPUs (Intel Xeon).", "r²SCAN single point (5 atoms, 864 k-points): 24 s on 4 vCPUs (Intel Xeon).", "Together these used 5.9 vCPU-minutes."]}}